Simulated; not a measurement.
{"formula": "Be4B", "space_group": "P4/nmm", "property": "relaxed structure and ground state", "method": {"name": "r²SCANh", "program": "dft", "in_general": "The crystal is relaxed with density functional theory in a plane-wave PAW code, using r²SCANh, a hybrid of r²SCAN with a tenth of exact exchange, with spin. DFT starts from a learned potential's guess (PET-MAD or PET-OMat) where that lies near the starting structure, and from the starting structure too where the guess goes far. A few collinear magnetic orders are tried wherever a moment survives, and the relaxation keeps the starting symmetry unless such an order lowers it. All this is at 0 K, for perfectly ordered crystals, without zero-point energy, spin–orbit coupling, a Hubbard U or long-range dispersion forces. Here r²SCAN relaxes each crystal first and searches its magnetic orders. r²SCANh then relaxes it again on a coarser k-mesh, and its energy is corrected to the usual mesh by the change that r²SCAN shows between the two. That leaves an error of about 2 meV per atom in an insulator, and up to 20 in a metal. Where both functionals give a crystal no moments and a gap of over 0.15 eV, and r²SCAN shows that the coarser mesh displaces its structure, that is corrected in the same way."}, "notes": ["r²SCANh began from r²SCAN's result, and ran on a coarser k-mesh. Its energy is corrected to the usual mesh by the change that r²SCAN shows between the two, which in a metal leaves it uncertain by 5 to 20 meV per atom."], "structure": {"origin_choice": 2, "cell": {"a": 3.342, "c": 7.02}, "sites": [["Be", "2a", 0.75, 0.25, 0], ["Be", "2c", 0.25, 0.25, 0.4794], ["Be", "4f", 0.75, 0.25, 0.3039], ["B", "2c", 0.25, 0.25, 0.1689]], "relaxed_in": "r²SCANh", "starting_structure": "a measured one from the Crystallography Open Database", "before_relaxation": {"space_group": "P4/nmm", "origin_choice": 2, "cell": {"a": 3.369, "c": 7.05}, "sites": [["Be", "2a", 0.75, 0.25, 0], ["Be", "2c", 0.25, 0.25, 0.481], ["Be", "4f", 0.75, 0.25, 0.304], ["B", "2c", 0.25, 0.25, 0.169]]}}, "values": {"volume_Å3_per_atom": 7.84, "density_g_per_cm3": 1.98, "formation_energy_eV_per_atom": -0.012, "band_gap_eV": 0.0, "magnetic_order": "none"}, "measured": ["Measured at an unlisted temperature: a = 3.369 Å and c = 7.050 Å (Becher and Schäfer, Zeitschrift für anorganische und allgemeine Chemie, 1962; COD 1511458). The relaxed volume is 2.0% smaller. In the measured cell, the relaxed fractional coordinates put every atom within 0.02 Å of its measured place."], "notes_on_the_results": {"notes": ["Relaxed Be₄B: space group P4/nmm, 10 atoms in the primitive cell, 7.84 Å³ per atom, 1.98 g/cm³", "Neighbours: Be1 has 4 B at 2.05 Å and 6 Be (2 at 2.13 and 4 at 2.36 Å) [BeB₄ tetrahedron]. Be2 has 12 Be (4 at 2.08, 4 at 2.26 and 4 at 2.38 Å) and 1 B at 2.18 Å. Be3 has 2 B at 1.92 Å and 9 Be at 2.08 to 2.36 Å. B has 9 Be (4 at 1.92, 4 at 2.05 and 1 at 2.18 Å).", "Formation energy: −0.012 eV per atom, from hcp Be (space group P6_3/mmc) and α-rhombohedral B (space group R-3m).", "Magnetism: no moments.", "r²SCAN had relaxed the crystal to 7.85 Å³ per atom.", "Band gap (r²SCANh): none, so it is a metal."]}, "run_times": {"this_calculation": ["r²SCAN single point, 6 runs (10 atoms): from 5 s (1,152 k-points) to 22 s (128 k-points, spin-polarised) on 4 vCPUs (Intel Xeon), summing to 65 s.", "r²SCAN relaxation (10 atoms, 486 k-points, 5 steps): 5 s on 4 vCPUs (Intel Xeon).", "r²SCAN relaxation (10 atoms, 1,152 k-points, 6 steps): 12 s on 16 vCPUs (Intel Xeon).", "r²SCANh relaxation (10 atoms, 144 k-points, 4 steps): 30 s on 16 vCPUs (Intel Xeon).", "Together these used 16 vCPU-minutes."]}}